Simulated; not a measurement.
{"formula": "DyOF", "space_group": "R-3m", "property": "point defect", "of": {"defect": "N on O's site"}, "method": {"name": "DD-RSH-CAM supercell at one k-point, with the atoms held where r²SCAN left them after a search in PBEsol, and corrected for its size", "program": "VASP 6.6.1, with our DFT code for the band gap and the permittivities, and pydefect 0.10.1 for the correction", "known_error": "Four deep acceptors' levels were 0.4 to 1.2 eV deeper than measured."}, "notes": ["Charges from +3 to −1 were calculated, in a supercell of 66 atoms whose images lie 10.0 Å apart. There, at one mean-value k-point, away from Γ, VASP relaxed 18 defect structures with PBEsol, and then, with r²SCAN, the best at each charge that the defect held. A relaxation stops, often at its first step in the second functional, once it is predicted to gain under 4 meV more in the first or 8 meV in the second, and that gain is counted. One that runs out of steps may have up to 50 meV left. The size correction (after Kumagai and Oba) uses a static permittivity of 11.8 to 12.5 by axis.", "VASP then ran DD-RSH-CAM on five of the defect's structures and on the perfect cell, with the atoms held. Those are the states that were stable in r²SCAN or might become so, and the hybrid hasn't tested any other charge. The valence-band top is the perfect cell's highest level, moved by r²SCAN's step from its k-point to the true top, and the gap of 8.5 eV is DD-RSH-CAM's by our DFT code. The 4f electrons of Dy are held in the core, so any band edge, level or trapping that they would bring is left out. DD-RSH-CAM's share of exact exchange falls from 100% at short range to 31% at long range, which is the inverse of the crystal's electronic permittivity, and is half way between at 0.3 Å.", "In our tests on nine oxides of Zn, Cd or main-group metals, DD-RSH-CAM's gap was always wider than the measured one, by 0.7 eV on average. So this gap may be too wide, and levels may lie nearer one edge or both than is given.", "The remaining notes are on the crystal's structure and ground state.", "Dy is calculated as trivalent, with its 4f electrons held in the core, so their moment and levels are left out. Its PAW file is pslibrary's, regenerated with an added f projector that was set by agreement with VASP.", "The gap in r²SCAN is usually too narrow, but the 4f levels that are left out, above all Pr's and Tb's, can really lie inside a wide gap, and make the real one narrower still."], "caution": "Some of these results are doubtful; see the notes after them.", "values": {"host_band_gap_eV": 8.49, "stable_charges": [3, 2, 0, -1], "further_charges_may_be_stable": true, "transition_levels": [{"charges": "+3/+2", "above_valence_band_eV": 2.85, "below_conduction_band_eV": 5.64}, {"charges": "+2/0", "above_valence_band_eV": 3.5, "below_conduction_band_eV": 5.0}, {"charges": "0/-1", "above_valence_band_eV": 3.76, "below_conduction_band_eV": 4.73}]}, "structure": {"cell": {"a": 3.789, "c": 18.845}, "sites": [["Dy", "6c", 0, 0, 0.2417], ["O", "6c", 0, 0, 0.1213], ["F", "6c", 0, 0, 0.3696]], "relaxed_in": "r²SCAN", "starting_structure": "a calculated one from the Materials Project"}, "ground_state": {"method": "r²SCAN", "program": "our DFT code", "energy_above_hull_meV_per_atom": 0, "magnetic_order_without_4f_moments": "none"}, "notes_on_the_results": {"notes": ["As the Fermi level rises through the gap, the defect's charge goes from +3 to +2, then 0, then −1. (+3/+2) lies 2.85 eV above the valence-band top and 5.64 eV below the conduction-band bottom. (+2/0) lies 3.50 eV above the valence-band top and 5.00 eV below the conduction-band bottom. It takes more than one electron at once (negative U), and there the charge +1 lies 0.50 eV higher. (0/−1) lies 3.76 eV above the valence-band top and 4.73 eV below the conduction-band bottom.", "Counting from the valence-band top, the study from r²SCAN's energies, in HSE06's gap of 6.7 eV, has (+3/+2) at 1.41 eV; (+2/0) at 2.02 eV; (0/−1) at 2.45 eV. That puts (+3/+2) 5.25 eV, (+2/0) 4.64 eV and (0/−1) 4.22 eV below HSE06's conduction-band bottom.", "At a charge of −1, it has 4 Dy at 2.21 Å and 3 F at 2.79 Å, where O had 4 Dy at 2.26 Å and 3 F at 2.71 Å. At a charge of 0, with one unpaired electron and 71% of the atoms' spin on one N, it has 4 Dy at 2.28 to 2.31 Å, 1 O at 2.68 Å and 3 F at 2.69 to 2.77 Å, where O had 4 Dy at 2.26 Å, 3 F at 2.71 Å and 1 O at 2.78 Å. At a charge of +2, with one unpaired electron and 81% of the atoms' spin on one N and one O, it has 1 O at 1.39 Å, 2 Dy at 2.34 to 2.37 Å and 3 F at 2.74 to 2.86 Å, where O had 4 Dy at 2.26 Å and 3 F at 2.71 Å (of which 2 Dy are now 2.52 to 2.57 Å away), and lies 0.4 Å off the site, and one O atom has moved 1.0 Å towards the defect's site. At a charge of +3, with two unpaired electrons and 89% of the atoms' spin on one N and one O, it has 1 O at 1.29 Å and 3 F at 2.64 to 2.72 Å, where O had 4 Dy at 2.26 Å and 3 F at 2.71 Å (of which 4 Dy are now 2.53 to 2.58 Å away), and one O atom has moved 1.3 Å towards the defect's site.", "At a charge of +3, DD-RSH-CAM leaves a force of 2.0 eV/Å, net of any in the perfect cell, on an atom, so that state might gain up to some tenths of an eV by relaxing.", "No charge more positive than +3 was calculated, though it may reach one, so a level may be missing. Each charge's spin was chosen at a k-point that splits degenerate levels, and in PBEsol unless another came close there, so a higher one may be the true one. Only the nearest neighbours are listed, so longer bonds may be left out."]}, "run_times": {"this_property": ["Our DFT code, r²SCAN DFPT permittivity and Born charges with their ground state (6 atoms, 108 k-points): 25 s on 4 vCPUs (AMD EPYC).", "Our DFT code, RPA@r²SCAN dielectric matrix at one q-point with its ground state (6 atoms, 4 k-points, 701 empty bands, 150 eV screening cutoff): 6 s on 4 vCPUs (AMD EPYC).", "Our DFT code, DD-RSH-CAM single point (6 atoms, 64 k-points): 9 s on 16 vCPUs (AMD EPYC).", "Our DFT code, DD-RSH-CAM's screened stand-in single point with band energies (6 atoms, 64 k-points, bands at 2 k-points): 16 s on 16 vCPUs (AMD EPYC).", "Our DFT code, r²SCAN single point (6 atoms, 108 k-points): 5 s on 4 vCPUs (Intel Xeon).", "Our DFT code, HSE06 single point with band energies (6 atoms, 64 k-points, bands at 2 k-points): 18 s on 16 vCPUs (AMD EPYC).", "Our DFT code, r²SCAN single point with band energies (6 atoms, 256 k-points, bands at 4 k-points): 9 s on 4 vCPUs (AMD EPYC).", "Our DFT code, r²SCAN DFPT Γ-point phonons, permittivity and Born charges with their ground state (6 atoms, 108 k-points): 36 s on 4 vCPUs (AMD EPYC 9R45).", "pydefect, finite-size charge corrections, 24 runs: 2 to 4 s each on 4 vCPUs, summing to 58 s.", "Its runs, timed or not, include those on the perfect crystal, and the semilocal search for the defect's structures."]}}